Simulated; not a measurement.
{"formula": "K2Ni2TeO6", "space_group": "C2/m", "property": "magnetic ground state among collinear orders", "method": {"name": "r²SCAN+U (U = 2.4 eV on Ni)", "program": "dft", "known_error": "On oxides and halides with a U in our tests, it told rightly whether a magnet has a net moment or is an antiferromagnet in 158 of 184, missed measured ordered moments by 0.3 μB on average, and gave an order to 10 of 11 that really have none. Its competing phases and elements may have used any of our builds. Put on one zero, their energies agreed within 0.13 meV per atom in nine of ten, but about one magnetic run in fifty ended in another state."}, "notes": ["The moments are spins alone, and a site's is that within a sphere whose radius is about 0.4 of its atom's shortest bond.", "A label such as O2 counts that element's sites, in the structure's order.", "The values with spin–orbit coupling rest on a further run, with no atom moved and the spins started along c. All the others leave it out.", "In our tests on oxides of divalent Mn or Ni, the gap in r²SCAN with a U was mostly too narrow, by up to 1.8 eV."], "caution": "Some of these results are doubtful; see the notes after them.", "structure": {"cell": {"a": 5.302, "b": 9.132, "c": 6.496, "beta": 108.48}, "sites": [["K", "4g", 0, 0.1754, 0], ["Ni", "4h", 0, 0.334, 0.5], ["Te", "2c", 0, 0, 0.5], ["O", "4i", 0.2445, 0, 0.3308], ["O", "8j", 0.2193, 0.156, 0.6712]], "relaxed_in": "r²SCAN+U (U = 2.4 eV on Ni)", "starting_structure": "a calculated one from the Alexandria database"}, "values": {"magnetic_order": "antiferromagnetic", "kind_of_order_is_decided_in_this_method": true, "net_moment_μB_per_formula_unit": 0.0, "site_moments_μB": {"Ni": [1.7, -1.7], "O2": [0.08, -0.08]}, "with_spin_orbit": {"sizes_of_spin_moments_μB": {"Ni": 1.69}}, "without_it_on_the_same_k_points": {"sizes_of_spin_moments_μB": {"Ni": 1.7}}, "list_of_orders": [{"order": "the ground state's order (spins opposed in all of the Ni–Ni pairs at 3.03 Å, none at 3.06 Å, all at 6.38 Å and all at 6.50 Å)", "energy_meV_per_magnetic_atom": -3.8}, {"order": "spins opposed in all of the Ni–Ni pairs at 3.03 Å, none at 3.06 Å, none at 6.38 Å and none at 6.50 Å", "energy_meV_per_magnetic_atom": -3.8}, {"order": "spins opposed in none of the Ni–Ni pairs at 3.03 Å, half at 3.06 Å, half at 6.38 Å and none at 6.50 Å", "energy_meV_per_magnetic_atom": -3.7}, {"order": "spins opposed in none of the Ni–Ni pairs at 3.03 Å, half at 3.06 Å, half at 6.38 Å and all at 6.50 Å", "energy_meV_per_magnetic_atom": -3.7}, {"order": "parallel spins", "energy_meV_per_magnetic_atom": 0}]}, "ground_state": {"method": "r²SCAN+U", "program": "dft", "energy_above_hull_meV_per_atom": 0}, "notes_on_the_results": {"notes": ["By their coarse meshes of k-points, the list's energies can be several meV off.", "Spins are opposed in all of the Ni–Ni pairs at 3.03 Å and in none at 3.06 Å.", "This is the lowest state found from 13 collinear starts. The list's distances and energies, per Ni, are from rougher runs with fewer k-points, on the structure relaxed from parallel spins. With the full k-points, and relaxed only where that promised a gain, this state lies 3.8 meV per Ni below parallel spins. Relaxing this order promised next to no gain, so its structure is the one to which the parallel start relaxed. The list leaves out further states, from 0.0 up."]}}